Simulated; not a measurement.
{"formula": "CaHPO4", "space_group": "P1", "property": "large polarons", "method": {"name": "r²SCAN, by Fröhlich's model and Feynman's solution of it, from the band masses, the Born charges and the vibrations at Γ", "program": "dft", "known_error": "In our tests on six simple semiconductors and halides, the electrons' coupling lay within 20% of the value that follows from measurements in five (listed by Devreese, arXiv:cond-mat/0004497) and was half of it in CuCl (whose measured phonon we took from memory), and holes, edges of d or f bands and compounds of Pb, Bi or Po weren't tested."}, "notes": ["Masses are in electron masses, at the polar phonons' energy from each band edge, and α is the Fröhlich coupling. The model leaves out short-range forces, which can trap a carrier whatever its α.", "The remaining notes are on the crystal's structure and ground state.", "The gap in r²SCAN is typically 20 to 30% too narrow, by our tests."], "caution": "Some of these results are doubtful; see the notes after them.", "values": {"electron_frohlich_coupling": 2.79, "electron_polaron_binding_meV": 197, "electron_polaron_mass_m_e": 0.95, "hole_frohlich_coupling": 13.7, "hole_polaron_binding_meV": null, "hole_polaron_mass_m_e": null, "mean_longitudinal_polar_phonon_meV": 68}, "structure": {"cell": {"a": 6.63, "b": 6.913, "c": 7.003, "alpha": 75.92, "beta": 83.64, "gamma": 88.43}, "sites": [["Ca", "1a", 0, 0, 0], ["Ca", "1a", 0.1229, 0.4108, 0.5453], ["Ca", "1a", 0.395, 0.8995, 0.6055], ["Ca", "1a", 0.7236, 0.5485, 0.939], ["H", "1a", 0.3056, 0.2559, 0.218], ["H", "1a", 0.5622, 0.7005, 0.2961], ["H", "1a", 0.6759, 0.2366, 0.8138], ["H", "1a", 0.8261, 0.1736, 0.3173], ["P", "1a", 0.1833, 0.5012, 0.986], ["P", "1a", 0.5034, 0.9983, 0.0608], ["P", "1a", 0.6124, 0.4059, 0.4768], ["P", "1a", 0.9389, 0.9171, 0.5476], ["O", "1a", 0.0389, 0.6697, 0.0111], ["O", "1a", 0.0494, 0.0586, 0.6408], ["O", "1a", 0.0682, 0.3559, 0.9012], ["O", "1a", 0.0823, 0.7486, 0.5205], ["O", "1a", 0.2293, 0.3877, 0.2053], ["O", "1a", 0.3497, 0.9857, 0.9214], ["O", "1a", 0.3826, 0.5702, 0.8622], ["O", "1a", 0.4075, 0.0442, 0.252], ["O", "1a", 0.444, 0.2551, 0.5583], ["O", "1a", 0.5018, 0.6173, 0.4319], ["O", "1a", 0.6444, 0.816, 0.1], ["O", "1a", 0.6621, 0.177, 0.9615], ["O", "1a", 0.7299, 0.3813, 0.2838], ["O", "1a", 0.7374, 0.8486, 0.6676], ["O", "1a", 0.7601, 0.4045, 0.6313], ["O", "1a", 0.8982, 0.0382, 0.3293]], "relaxed_in": "r²SCAN", "starting_structure": "a calculated one from the Materials Project"}, "ground_state": {"method": "r²SCAN", "program": "dft", "energy_above_hull_meV_per_atom": 0, "magnetic_order": "none"}, "notes_on_the_results": {"notes": ["ε∞ is 2.68 and ε₀ is 8.18, and 1/ε∞ − 1/ε₀, as a mean over directions, is 0.251. The longitudinal polar modes that screen most lie between 32 and 152 meV. One mean stands for them only roughly.", "Electrons, at Γ: the conductivity mass is 0.54, and α uses ⟨√m⟩² = 0.54. Summed over the polar modes, α is 2.79, and with a mean phonon of 68 meV the length √(ħ/2mω) is 10.2 Å. The polaron is bound by 197 meV, and its mass is 0.95.", "Holes, at Γ: the conductivity mass is 10, and α uses ⟨√m⟩² = 13. Summed over the polar modes, α is 13.72, and with a mean phonon of 68 meV the length √(ħ/2mω) is 2.1 Å. The polaron is bound by 1560 meV, and its mass is 18000. With the band's anisotropy, the coupling is taken to add to the polaron's mass as α = 17.99 would in a round band. By direction and band, the masses run from about 4.0 to 50 or more, so one mass stands for them only roughly. The polaron's binding and mass count as no value, since so strongly coupled a carrier may well trap itself and hop, which a large polaron's model doesn't describe.", "The remaining notes are on the crystal's structure and ground state.", "Learned potentials relaxed some other structures of this formula and put them higher, and DFT didn't calculate them, so one may still be lower."]}, "run_times": {"this_property": ["r²SCAN DFPT Γ-point phonons, permittivity and Born charges with their ground state (28 atoms, 36 k-points, further k-points of its own for the field's response): 2.9 min on 16 vCPUs (Intel Xeon).", "r²SCAN single point with band energies (28 atoms, 36 k-points, bands at 189 k-points): 85 s on 16 vCPUs (Intel Xeon).", "Together these used 70 vCPU-minutes."]}}